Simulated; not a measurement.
{"step": "Ru(cymene)(chd)* + O* → Ru(cyclo[C(C(CH3)2)CHCHC(CH3)CHCH])(chd)* + OH*", "covered_by": "O*, 12 in the cell, or 7.5 a nm²", "abbreviations": {"cymene": "p-cymene, C10H14", "chd": "1,3-cyclohexadiene, C6H8"}, "face": "Ru(0001)", "about": "Part of a network of reactions for the thermal atomic layer deposition of Ru on itself. The slab was cut from the crystal at rev-vdW-DF2's lattice (a = 2.711, c = 4.276 Å), and is 6.4 Å thick, with its lowest 50% of atoms held. In rev-vdW-DF2's tests of this slab with Cl, CO and an adatom, a finer k-mesh than the energies' moved an energy of adsorption by up to 0.01 eV (0.5%), a wider cell (where the site was the same) by 0.01 eV (0.6%), and more held layers by 0.07 eV (3.3%), where the percentages are of those energies' mean size.", "method": "Plane-wave PAW DFT in our DFT code. rev-vdW-DF2 made the structures and vibrations, from starts that learned potentials proposed, and r²SCAN+rVV10, optB88-vdW and RPBE are single points on those structures. optB88-vdW is close kin to rev-vdW-DF2, so their agreement shows little. RPBE has no dispersion, so it binds large fragments too weakly, to the slab and to each other. A star marks what is adsorbed. Energies are electronic, with no zero-point energy unless they say so. PET-MAD ran with D3 dispersion. The slab is Ru100, with its lowest 50 atoms held, in a cell of 1.59 nm² by 30 Å, with a dipole correction. Its k-mesh is 2×2 shifted for structures and 3×3 shifted for energies, which are extrapolated from a Gaussian smearing of 0.2 eV. Each energy had a search for lower electronic states. rev-vdW-DF2's also tested for a magnet, and the other methods have spin only where it found one. In a bond or a structure the slab's atoms are marked (s) and the layer's (l), and z is from the slab's highest atom under the layer alone. Atoms count as bonded within 1.22 times the sum of their covalent radii plus 0.1 Å, and hollows of different stacking aren't told apart. Wavenumbers are with the slab held still, so by the reduced mass the stretch of a bond to one of its atoms is too low, by up to about half where that atom is much the lighter. The layer is held still too, so the stretch of a heavy atom's bond to one of its light atoms can be several times too low. The layer's copies are spectators, and whatever the equation names is added to them. Every structure has that same count, which stay whole on the slab but are arranged anew, and its energy is taken against the layer alone, as its own search arranged it, which needn't be the lowest way. What is added can squeeze the spectators into the rest of a small cell, which can cost more than on a wide face at this coverage. Only a metal atom that is added, bare or in a complex, may bond to spectators, and not if one of its ligands is their like. Any other bond to one counts as another species, and so as another step. Whether such a layer would form, or last at a process's temperature, isn't tested here. Each reactant and product is at its lowest found, in a cell of its own with the whole layer. But Ru(cymene)(chd)* was sought by landing the free molecule, so a lower form may lie behind a barrier. A path may pass through such a form, and the values still count from the given one.", "the_layer_alone_in_rev-vdW-DF2": {"copies_by_their_bonds": {"O to 3 Ru": 12}}, "search": "The learned potential PET-MAD began 18 scans and 40 guesses with the bonds half made, tried tops in 80 further arrangements of the spectators, and refined the lowest. DFT tried 3 of its lowest paths, and a lower one may exist. Moves between sites, of the spectators too, are taken to be faster than the step.", "known_errors": ["Against 15 barriers of small molecules on Ru, Rh, Ir and NiAl, derived from measurements (three are those of functionals that match molecular beams, one of them RPBE), the mean absolute error was 0.41 eV (46% of the mean size) in rev-vdW-DF2, 0.50 (55%) in r²SCAN+rVV10, 0.35 (39%) in optB88-vdW and 0.16 (18%) in RPBE. On average rev-vdW-DF2 put the 7 from the gas 0.56 eV (77%) too low, the 5 splittings on the surface 0.29 eV (31%) too low and the 3 recombinations 0.28 eV (22%) too high. In rev-vdW-DF2, 29 differences between them of over 0.2 eV (0.87 on average) were 58% off, and 86% had the right sign. So rev-vdW-DF2 missed our pass mark (0.2 eV and 25%, with differences under 50% off and 85% right in sign). RPBE met it. Trends between faces are barely tested. No measured case had a halogen, a precursor or a large ligand, or was on Mo or a silicide.", "In all 26 whole reactions that were checked against tabulated enthalpies (of metal halides, carbonyls and RuO₄), all four methods put the way from the gaseous precursor to the film too far uphill, by a mean 1.6 to 1.9 eV a molecule (47% to 57% of the mean size). Their spread doesn't show this error, and how it's shared among the steps is unknown.", "That check is of clean faces. Among spectators only two values were checked, water's binding among O on Ru and CO's barrier to burning among O on Rh (with 0.44 of a layer, against the measured 0.5), and the mean absolute error was 0.18 eV (20% of the mean size) in rev-vdW-DF2, 0.33 (37%) in r²SCAN+rVV10, 0.18 (21%) in optB88-vdW and 0.27 (30%) in RPBE. These are too few for a pass.", "A lower arrangement may exist. A fragment that is no step's reactant has seldom had such a start.", "Of 161 random states and tops on covered faces, a search twice as long from another seed found one lower by over 0.1 eV for 29 (18%), by 1.12 eV at most, and only a higher one for 25. It found one for 1 of the 2 that had none.", "In 14 random cases with no spin in the narrower cells, VASP's r²SCAN+rVV10 gave the saddles' heights over their two ends within 0.008 eV of this program's on average (1.0% of their mean size), and 0.04 eV at worst."], "outcome": "The top is a saddle that was converged on DFT's forces, with a negative curvature along its mode. DFT relaxations from its two sides gave the structures before and after it. Those could stop at 0.05 eV/Å, so either may be a shelf and no true minimum.", "top_above_the_reactants_eV": {"covered": {"rev-vdW-DF2": 0.85, "r²SCAN+rVV10": 0.92, "optB88-vdW": 0.9, "RPBE": 1.06, "range": "0.21 eV, 23% of their mean size (0.07 eV without RPBE)"}, "clean": {"rev-vdW-DF2": 1.41, "r²SCAN+rVV10": 1.54, "optB88-vdW": 1.49, "RPBE": 1.62}}, "rise_of_the_top_from_the_clean_face_eV": {"rev-vdW-DF2": 0.76, "r²SCAN+rVV10": 1.05, "optB88-vdW": 0.36, "RPBE": -0.87, "range": "1.92 eV, 253% of their mean size (0.69 eV without RPBE)", "signs": "differ, but only by RPBE's"}, "rates": {"about": "By transition-state theory, at kT/h over the highest in free energy of the top and the two sides, with no tunnelling, diffusion or count of equivalent paths. Where two fragments meet, a constant is per site, and is to be multiplied by both coverages. The adsorbate's atoms vibrate harmonically on a rigid slab, with imaginary modes and those under 50 cm⁻¹ raised to that, which understates the entropy of what is loosely bound. They leave out the layer's own vibrations and the entropy of its arrangements. The products apart have no energy here, so no rise to them is counted.", "°C": [200, 300, 400], "forward": {"rev-vdW-DF2_zero_point_change_to_the_top_eV": -0.18, "rev-vdW-DF2_prefactor_over_the_top_at_300_°C_per_s": "8.9e+12", "log10_rate_constant_per_s": {"rev-vdW-DF2": [5.7, 7.0, 8.0], "r²SCAN+rVV10": [5.0, 6.5, 7.5], "optB88-vdW": [5.3, 6.7, 7.7], "RPBE": [3.5, 5.2, 6.5], "range": [2.2, 1.8, 1.5], "range_without_RPBE": [0.7, 0.5, 0.5]}}}, "in_rev-vdW-DF2": {"apart": {"Ru(cymene)(chd)*": "it lies clear of the slab", "O*": "O to 3 Ru"}, "along_the_path": {"before": {"eV_against_the_top_on_the_structures_mesh": -0.81, "parting_C12–H13_Å": 1.11, "forming_H13–O40_Å": 2.37, "bonded": "O to 3 Ru"}, "top": {"eV_against_the_top_on_the_structures_mesh": 0.0, "parting_C12–H13_Å": 1.46, "forming_H13–O40_Å": 1.13, "bonded": "O to 3 Ru"}, "after": {"eV_against_the_top_on_the_structures_mesh": -0.04, "parting_C12–H13_Å": 1.79, "forming_H13–O40_Å": 1.01, "bonded": "O to 3 Ru"}}, "at_the_top": {"bonds_to_the_slab_Å": {"O40–Ru(s)": [2.09, 2.1, 2.13]}, "own_bonds_Å": {"Ru1–C6": 2.25, "C2–C6": 1.5, "Ru1–C7": 2.26, "C6–C7": 1.42, "Ru1–C9": 2.23, "C7–C9": 1.41, "Ru1–C11": 2.3, "C9–C11": 1.44, "C11–C12": 1.44, "C12–C14": 1.51, "C12–C18": 1.51, "Ru1–C22": 2.22, "C11–C22": 1.44, "Ru1–C24": 2.26, "C6–C24": 1.42, "C22–C24": 1.41, "Ru1–C26": 2.15, "Ru1–C28": 2.15, "C26–C28": 1.43, "Ru1–C30": 2.17, "C28–C30": 1.43, "C30–C32": 1.52, "C32–C35": 1.55, "Ru1–C38": 2.17, "C26–C38": 1.43, "C35–C38": 1.52}, "bader_charge_e": 0.0, "bader_charges_e": {"Ru1": 0.66, "C2": 0.03, "C6": -0.04, "C7": -0.05, "C9": -0.07, "C11": -0.05, "C12": -0.09, "C14": 0.03, "C18": 0.02, "C22": -0.09, "C24": -0.06, "C26": -0.1, "C28": -0.1, "C30": -0.11, "C32": 0.06, "C35": 0.06, "C38": -0.11, "O40": -0.94}, "work_function_eV": {"the_layer_alone": 6.06, "with_it": 4.22}, "wavenumbers_cm-1": "837i 22 24 30 44 46 55 63 105 108 111 124 132 141 154 156 175 215 248 300 308 323 324 348 357 369 380 385 426 437 449 460 487 515 545 558 600 614 623 654 759 781 798 809 823 834 842 855 874 897 899 911 923 926 926 965 976 978 983 991 1002 1002 1009 1048 1056 1083 1091 1103 1129 1155 1161 1170 1177 1205 1223 1242 1276 1301 1314 1331 1333 1352 1358 1370 1388 1393 1411 1417 1419 1420 1427 1436 1438 1448 1450 1455 1468 1480 1527 2887 2897 2901 2902 2905 2945 2965 2985 2986 2990 3018 3026 3030 3041 3043 3069 3082 3089 3093 3118 3119", "to_the_nearest_spectators_Å": ["H25–O(l) 2.64", "C9–O(l) 2.89", "C7–O(l) 3.03"], "structure_Å": "Ru1 0.00 0.00 5.56; C2 -1.22 2.59 3.71; H3 -0.51 3.34 4.07; H4 -2.15 2.66 4.30; H5 -1.47 2.84 2.67; C6 -0.65 1.21 3.77; C7 -1.49 0.06 3.86; H8 -2.57 0.20 3.93; C9 -0.94 -1.23 3.96; H10 -1.63 -2.07 4.10; C11 0.48 -1.49 3.87; C12 1.03 -2.81 3.96; H13 1.17 -3.06 2.52; C14 2.49 -3.00 4.33; H15 2.63 -2.87 5.42; H16 3.16 -2.31 3.81; H17 2.81 -4.02 4.07; C18 0.12 -3.97 4.30; H19 -0.82 -3.97 3.73; H20 -0.13 -3.97 5.38; H21 0.63 -4.93 4.08; C22 1.30 -0.31 3.79; H23 2.39 -0.41 3.77; C24 0.76 0.99 3.68; H25 1.43 1.85 3.59; C26 -0.96 0.75 7.33; H27 -1.86 1.38 7.25; C28 0.34 1.33 7.22; H29 0.47 2.40 7.05; C30 1.42 0.39 7.15; H31 2.41 0.79 6.90; C32 1.42 -0.85 8.03; H33 2.14 -1.58 7.61; H34 1.81 -0.59 9.03; C35 0.01 -1.47 8.14; H36 -0.30 -1.53 9.20; H37 0.02 -2.51 7.77; C38 -1.01 -0.67 7.36; H39 -2.00 -1.14 7.26; O40 1.31 -3.33 1.43; Ru(s) 0.04 -2.60 -0.06; Ru(s) 1.34 -4.85 -0.06; Ru(s) 2.60 -2.62 -0.05; O(l) 1.27 2.87 1.16; O(l) -1.35 -1.82 1.16; O(l) -2.72 0.65 1.15"}}, "notes": ["Ru(cymene)(chd)* is bound differently on the clean face (C to 1 Ru (×3); H to 1 Ru), so the two faces' values are of unlike states.", "Some of the clean face's values are from a cell of another width."], "doubts": ["Some of these results are doubtful; see the notes after them."], "notes_on_the_results": {"doubts": ["Ru(cymene)(chd)* has no bond to the surface, but a Bader charge of +0.57 e in rev-vdW-DF2. The energy of such a transfer of charge depends on the cell's area, and these functionals tend to overstate it."]}, "run_times": ["a search for a fragment's layers with the learned potential PET-MAD (137 atoms): 3,325 s on 16 vCPUs (AMD EPYC).", "anneals by molecular dynamics, and relaxations with a learned potential, and not DFT (112 atoms): 113 s on one shared H100.", "relaxations with a learned potential, and not DFT (112 atoms): 1 s on one shared H100.", "rev-vdW-DF2 relaxation of a slab in our DFT code, 4 runs (112 atoms): 83 to 99 s each on 16 vCPUs (AMD EPYC).", "rev-vdW-DF2 single point on a slab in our DFT code, with a search for lower electronic states, 3 runs (112 atoms): 63 to 832 s each on 16 vCPUs (AMD EPYC).", "a search for a fragment's poses with the learned potential PET-MAD (139 atoms): 688 s on 16 vCPUs (AMD EPYC).", "a search for a step's saddles with the learned potential PET-MAD, 2 runs (140 to 152 atoms): 2,123 to 2,941 s each on 16 vCPUs (AMD EPYC, Intel Xeon).", "a search for a fragment's poses among spectators with the learned potential PET-MAD (151 atoms): 557 s on 16 vCPUs (AMD EPYC).", "rev-vdW-DF2 search for a saddle and its ends in our DFT code, with the learned potential PET-MAD choosing the steps (152 atoms): 3,769 s on 16 vCPUs (Intel Xeon).", "r²SCAN+rVV10 single point on a slab in our DFT code, with a search for lower electronic states, 2 runs (112 to 152 atoms): 356 to 635 s each on 16 vCPUs (AMD EPYC).", "optB88-vdW single point on a slab in our DFT code, with a search for lower electronic states, 2 runs (112 to 152 atoms): 100 to 333 s each on 16 vCPUs (AMD EPYC, Intel Xeon).", "RPBE single point on a slab in our DFT code, with a search for lower electronic states, 2 runs (112 to 152 atoms): 85 to 150 s each on 16 vCPUs (AMD EPYC).", "a run of our DFT code that needed more memory (152 atoms): 675 s on 16 vCPUs (Intel Xeon).", "rev-vdW-DF2 single point on a slab in our DFT code, with a search for lower electronic states (152 atoms): 1,095 s on 32 vCPUs (Intel Xeon).", "rev-vdW-DF2 force constants of an adsorbate by finite differences in our DFT code, 7 runs (152 atoms): 1,672 to 7,163 s each on 16 vCPUs (AMD EPYC, Intel Xeon)."]}